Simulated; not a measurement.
{"formula": "C12H4Br4O2", "space_group": "P2_1/c", "property": "orbital make-up of the electronic states", "method": {"name": "r²SCAN+rVV10, with Löwdin's projections of the states", "program": "our DFT code", "known_error": "In our tests on 61 crystals, our DFT code and VASP agreed within 0.05 eV on a centre and 1 point on a share nine times in ten, but another choice of orbitals often changes a share by 10 to 60% of itself, and typically moves a centre by 0.1 eV, or by 0.3 for an early metal's d and 0.7 for a metal's p."}, "notes": ["Our DFT code projects the states on free atoms' orbitals, made orthogonal by Löwdin's method, and our own script averages over energy, so counts and shares are approximate.", "A shell's centre is the mean energy of the middle 80% of its filled states, over all its element's atoms, and its marks are the means around their 10% and 90% points. Its count includes its share of the bonds, so a formally empty shell has one too.", "What a shell has below the lowest energy that is counted, as in the 2s bands of N, O and F, is left out, so its count can be short.", "Energies are from the valence-band top, and states are counted down to −12 eV. A shell may have gaps between its marks, so its centre is a mean and needn't be a level. Weight in a distant band can pull a mark far out, and the centre too.", "The shares of the highest filled and the lowest empty state are means over any states that are degenerate with them. Those within 0.3 eV can differ, since a flatter band nearby can outweigh that state.", "The rest of the states lies in shells that aren't named, such as most elements' outer s, or in no orbital, as between the atoms.", "These states are calculated without spin–orbit coupling, which would split Br 4p."], "caution": "The crystal's structure or ground state is in some doubt; see the notes after the results.", "values": {"filled_shells": {"C 2p": {"electrons_per_atom": 2.5, "centre_eV": -5.2, "lower_mark_eV": -9.5, "upper_mark_eV": -1.2}, "H 1s": {"electrons_per_atom": 0.7, "centre_eV": -6.14, "lower_mark_eV": -9.9, "upper_mark_eV": -3.5}, "O 2p": {"electrons_per_atom": 4.6, "centre_eV": -3.44, "lower_mark_eV": -6.9, "upper_mark_eV": -0.7}, "Br 4p": {"electrons_per_atom": 5.0, "centre_eV": -2.36, "lower_mark_eV": -5.6, "upper_mark_eV": -0.8}}, "shares_within_0.3_eV_of_the_valence_band_top_percent": {"C 2p": 48, "Br 4p": 33, "O 2p": 18, "the rest": 1}, "shares_within_0.3_eV_of_the_conduction_band_bottom_percent": {"C 2p": 67, "O 2p": 23, "Br 4p": 8, "the rest": 2}, "shares_of_the_highest_filled_state_percent": {"C 2p": 46, "Br 4p": 41, "O 2p": 12, "the rest": 1}, "shares_of_the_lowest_empty_state_percent": {"C 2p": 69, "O 2p": 25, "Br 4p": 4, "the rest": 1}}, "structure": {"cell": {"a": 4.842, "b": 10.615, "c": 12.567, "beta": 104.23}, "sites": [["C", "4e", 0.0252, 0.0338, 0.3545], ["C", "4e", 0.0571, 0.5417, 0.0436], ["C", "4e", 0.0717, 0.618, 0.2268], ["C", "4e", 0.2556, 0.6385, 0.0325], ["C", "4e", 0.2688, 0.7207, 0.2189], ["C", "4e", 0.3548, 0.7216, 0.1147], ["H", "4e", 0.1685, 0.5394, 0.8414], ["H", "4e", 0.3222, 0.6492, 0.957], ["O", "4e", 0.3532, 0.7015, 0.7916], ["Br", "4e", 0.056, 0.1113, 0.1436], ["Br", "4e", 0.3947, 0.1486, 0.9015]], "relaxed_in": "r²SCAN+rVV10", "starting_structure": "a measured one from the Crystallography Open Database"}, "ground_state": {"method": "r²SCAN+rVV10", "program": "our DFT code", "energy_above_hull_meV_per_atom": 312, "magnetic_order": "none"}, "notes_on_the_results": {"notes": ["The remaining notes are on the crystal's structure and ground state.", "In our tests on crystals of molecules, so narrow a gap in r²SCAN+rVV10 was typically 25 to 40% narrower than HSE06's, which may itself be too narrow."]}, "run_times": {"this_property": ["Our DFT code, r²SCAN+rVV10 single point with density of states (44 atoms, 54 k-points, 360-point k-mesh for the density of states): 98 s on 16 vCPUs (AMD EPYC)."]}}